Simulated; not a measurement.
{"formula": "V12SnGe3", "space_group": "Pmmm", "property": "a calculation that gave no result", "of": {"calculation": "magnetocrystalline anisotropy", "settings": {"functional": "r2SCAN", "self-consistent": false}}, "method": {"name": "magnetocrystalline anisotropy, for the crystal as relaxed in r²SCAN", "program": "dft"}, "caution": "The crystal's structure or ground state is in some doubt; see the notes after the results.", "structure": {"cell": {"a": 4.779, "b": 4.796, "c": 9.576}, "sites": [["V", "2i", 0.2351, 0, 0], ["V", "2j", 0.2548, 0, 0.5], ["V", "2r", 0, 0.5, 0.1331], ["V", "2r", 0, 0.5, 0.3758], ["V", "4v", 0.5, 0.2458, 0.2588], ["Sn", "1f", 0.5, 0.5, 0], ["Ge", "1h", 0.5, 0.5, 0.5], ["Ge", "2q", 0, 0, 0.2516]], "relaxed_in": "r²SCAN", "starting_structure": "a calculated one from the Alexandria database"}, "ground_state": {"method": "r²SCAN", "program": "dft", "energy_above_hull_meV_per_atom": 21, "magnetic_order": "ferrimagnetic", "kind_of_order_is_decided_in_this_method": false}, "notes_on_the_results": {"notes": ["The anisotropy is not settled, since the spins' response to spin–orbit coupling comes out unstable. An unstable response may be the method's fault, or the calculated collinear order may be no minimum.", "The remaining notes are on the crystal's structure and ground state.", "The magnetic order is undecided, since the lowest states are too close to rank with confidence. DFT often gives a metal weak moments that the real one lacks, so this one's may not be real."]}, "run_times": {"this_calculation": ["r²SCAN single point with force-theorem magnetic anisotropy, stopped by an error, 3 runs (16 atoms, 160 k-points, spin-polarised): 2.5 to 6.3 min each on 16 vCPUs (AMD EPYC), summing to 12 min."]}}